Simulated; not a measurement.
{"material": "amorphous Sc₀.₇Ga₀.₃O₁.₅ on Si", "family": "amorphous insulators on silicon, germanium and other cubic channels", "design": {"channel": "Si", "host": "Sc", "guest": "Ga", "share": 0.3, "nitrogen": 0}, "what": "one cell of amorphous Sc₀.₇Ga₀.₃O₁.₅", "formula": "Ga13Sc31O66", "method": "Quenched from the melt with the learned potential PET-MAD, which also gave the vibrations, and relaxed with its cell in r²SCAN (our DFT code). The gap with vibrations is from one snapshot, so its difference from the gap at rest is noisy. A gap is at Γ. It passes over one filled level for every 20 anions, and up to as many empty ones that are spread over fewer than ten atoms. Our DFT code is version 0.2.0, and VASP is version 6.6.1, in our patched build r10. PET-MAD gives forces in two ways, as the gradient of its energy and by a quicker direct prediction, which needn't agree with it. This cell was quenched with the gradient, and the glasses in the method's own check against measurements with the direct forces. The optical permittivity is from r²SCAN in VASP.", "check_against_measurements": {"summary": "This method failed its check, against internal photoemission from one group on 12 channels and photoemission from seven groups on silicon. Between channels, a change in the insulator's conduction edge over the channel's valence edge was 0.68 eV off (root mean square), where 0.5 was allowed and predicting no change gives 0.70. A change of insulator was 0.69 eV off for electrons, against 0.64, and 0.87 for holes, against 0.92. Without silica, both were about twice as far off as predicting no change. Against internal photoemission, the conduction edges of insulators other than silica lay 0.5 eV too low on silicon, on average, and 0.5 eV too high on germanium. Barriers for holes were 0.7 eV too high on average, and Al₂O₃'s and HfO₂'s on silicon 0.9 to 2.3 eV too high. Nine of the alloy channels weren't compared, SiGe among them. The channel's gap, which the barrier for electrons subtracts, is unchecked, as are the density, the permittivity and the bonds.", "properties": {}}, "caveats": ["By our own rule, a cell is partly crystallised if its cations' strongest Bragg peak is over half a perfect crystal's. Glassy ones have 0.15 to 0.4 of it, and some lie between.", "The hybrid's gaps of these glasses can miss those of real films by about 2 eV either way. Silica's is 9.9 eV against a measured 8.9 (Afanas'ev and Stesmans, 2000)."], "quench_ps": 14.7, "partly_crystallised": false, "density_g_cm3": 3.985, "optical_permittivity_zz": 3.833, "gap_ev": {"r2scan": 4.088, "hse06": 5.167, "dielectric_dependent_pbe0": 6.017, "dielectric_dependent_pbe0_with_vibrations": 5.808}, "cations": {"Ga": {"anions_around": 4.308, "median_bond_angstrom": 1.862}, "Sc": {"anions_around": 5.806, "median_bond_angstrom": 2.115}}, "largest_force_left_ev_angstrom": 0.051, "structure_from_learned_potential": {"lattice_angstrom": [[11.208, 0.0, 0.0], [0.0, 11.208, 0.0], [0.0, 0.0, 11.208]], "sites_fractional": [["O", 0.6165, 0.6916, 0.068], ["Ga", 0.2349, 0.9204, 0.2845], ["O", 0.4413, 0.4377, 0.3424], ["O", 0.6386, 0.2689, 0.4338], ["Ga", 0.4877, 0.7738, 0.9991], ["O", 0.1435, 0.3772, 0.2689], ["Ga", 0.4995, 0.2844, 0.3435], ["O", 0.6461, 0.0602, 0.805], ["O", 0.5223, 0.8573, 0.8581], ["Sc", 0.268, 0.3869, 0.4074], ["O", 0.6441, 0.3507, 0.9748], ["Sc", 0.6845, 0.94, 0.9299], ["O", 0.3001, 0.9715, 0.666], ["Sc", 0.4192, 0.2812, 0.7119], ["O", 0.8133, 0.6597, 0.2597], ["O", 0.0102, 0.3214, 0.7382], ["O", 0.8025, 0.203, 0.6665], ["Sc", 0.7005, 0.2281, 0.8191], ["Ga", 0.0017, 0.2533, 0.8841], ["O", 0.004, 0.6217, 0.3845], ["O", 0.9026, 0.1824, 0.4492], ["Ga", 0.2922, 0.8275, 0.5918], ["Ga", 0.8048, 0.366, 0.031], ["O", 0.3123, 0.0021, 0.9043], ["Sc", 0.9842, 0.7338, 0.2253], ["O", 0.0927, 0.1183, 0.9119], ["O", 0.4574, 0.6407, 0.9021], ["O", 0.8462, 0.2397, 0.9313], ["Ga", 0.5149, 0.5613, 0.4178], ["Sc", 0.17, 0.3507, 0.6714], ["O", 0.2691, 0.5698, 0.4573], ["O", 0.6382, 0.5713, 0.7822], ["Sc", 0.644, 0.4665, 0.6261], ["O", 0.1232, 0.8548, 0.8338], ["O", 0.0602, 0.089, 0.5981], ["Sc", 0.8246, 0.6244, 0.4527], ["O", 0.8313, 0.5105, 0.9542], ["Sc", 0.9328, 0.8475, 0.8831], ["O", 0.3904, 0.9929, 0.26], ["Sc", 0.4788, 0.2838, 0.0366], ["O", 0.8504, 0.9666, 0.997], ["Sc", 0.5829, 0.0426, 0.2309], ["Sc", 0.5626, 0.8409, 0.4403], ["O", 0.3816, 0.8579, 0.4621], ["O", 0.8147, 0.4562, 0.6655], ["O", 0.3537, 0.8163, 0.0721], ["O", 0.9818, 0.661, 0.8427], ["Sc", 0.3646, 0.001, 0.0833], ["Sc", 0.1409, 0.0182, 0.7422], ["O", 0.6714, 0.5309, 0.4614], ["O", 0.6586, 0.8806, 0.2625], ["O", 0.022, 0.576, 0.1443], ["O", 0.3012, 0.203, 0.0652], ["Sc", 0.7719, 0.8413, 0.6396], ["Sc", 0.6387, 0.1381, 0.5603], ["O", 0.1095, 0.3162, 0.5044], ["O", 0.199, 0.0235, 0.4068], ["O", 0.138, 0.7703, 0.5722], ["O", 0.4692, 0.1209, 0.6245], ["O", 0.5859, 0.8262, 0.6236], ["O", 0.1642, 0.773, 0.2958], ["O", 0.7517, 0.0996, 0.2645], ["Sc", 0.1879, 0.8146, 0.9986], ["Sc", 0.3755, 0.0516, 0.4631], ["O", 0.2459, 0.2018, 0.7502], ["O", 0.853, 0.3597, 0.185], ["Sc", 0.9817, 0.4647, 0.2796], ["Sc", 0.7984, 0.9527, 0.3612], ["Sc", 0.515, 0.7075, 0.734], ["O", 0.1806, 0.9611, 0.1255], ["O", 0.0178, 0.8095, 0.0551], ["O", 0.5506, 0.9921, 0.0561], ["O", 0.4856, 0.575, 0.5875], ["O", 0.4519, 0.1962, 0.8752], ["O", 0.9419, 0.9087, 0.2695], ["Ga", 0.8993, 0.0736, 0.6244], ["Sc", 0.1305, 0.6879, 0.7432], ["Sc", 0.7941, 0.2616, 0.3296], ["Sc", 0.4535, 0.0158, 0.7834], ["O", 0.9206, 0.9481, 0.7316], ["O", 0.5605, 0.0289, 0.4257], ["O", 0.3426, 0.4404, 0.7858], ["Sc", 0.1401, 0.2642, 0.1359], ["O", 0.8784, 0.4167, 0.4186], ["O", 0.0418, 0.1475, 0.2194], ["O", 0.5357, 0.694, 0.3282], ["O", 0.8553, 0.6855, 0.6242], ["O", 0.1549, 0.5296, 0.6728], ["Sc", 0.9145, 0.3338, 0.5777], ["Ga", 0.6662, 0.7192, 0.2253], ["Ga", 0.1506, 0.6799, 0.4327], ["Sc", 0.0236, 0.5416, 0.9784], ["O", 0.7507, 0.7958, 0.455], ["O", 0.3545, 0.2199, 0.3906], ["O", 0.5957, 0.3093, 0.6931], ["O", 0.0686, 0.361, 0.9951], ["O", 0.3289, 0.7055, 0.7013], ["O", 0.7657, 0.792, 0.8315], ["Ga", 0.3329, 0.5315, 0.9203], ["Ga", 0.3217, 0.5422, 0.6235], ["O", 0.4356, 0.4533, 0.0264], ["O", 0.3347, 0.3732, 0.5773], ["Ga", 0.2645, 0.1616, 0.9086], ["Sc", 0.0782, 0.1546, 0.4189], ["Sc", 0.989, 0.9958, 0.123], ["Sc", 0.8237, 0.6014, 0.7793], ["O", 0.1964, 0.6228, 0.9354], ["Sc", 0.6008, 0.5347, 0.9598], ["O", 0.7729, 0.0038, 0.5422], ["O", 0.536, 0.2234, 0.195]]}, "structure_after_r2scan": {"lattice_angstrom": [[11.275, 0.038, -0.162], [0.038, 11.353, -0.111], [-0.162, -0.111, 10.928]], "sites_fractional": [["O", 0.6066, 0.6864, 0.0549], ["Ga", 0.2451, 0.9172, 0.2884], ["O", 0.4378, 0.4362, 0.3438], ["O", 0.6474, 0.2718, 0.4451], ["Ga", 0.4707, 0.7559, 0.9848], ["O", 0.1489, 0.369, 0.2681], ["Ga", 0.5073, 0.2904, 0.3529], ["O", 0.6486, 0.0507, 0.8038], ["O", 0.5176, 0.8491, 0.8578], ["Sc", 0.2678, 0.3814, 0.4121], ["O", 0.6485, 0.3523, 0.9766], ["Sc", 0.6805, 0.9347, 0.9356], ["O", 0.3111, 0.9693, 0.6594], ["Sc", 0.4255, 0.2679, 0.6984], ["O", 0.8038, 0.6608, 0.2512], ["O", 0.0148, 0.341, 0.7451], ["O", 0.8067, 0.1979, 0.6768], ["Sc", 0.6943, 0.2219, 0.8271], ["Ga", 0.0007, 0.2608, 0.8855], ["O", 0.9981, 0.6245, 0.3821], ["O", 0.9053, 0.1897, 0.4559], ["Ga", 0.2897, 0.8325, 0.5771], ["Ga", 0.8109, 0.3699, 0.0293], ["O", 0.3151, 0.0315, 0.8908], ["Sc", 0.9698, 0.7303, 0.2235], ["O", 0.1113, 0.1446, 0.9113], ["O", 0.4399, 0.6208, 0.8845], ["O", 0.8481, 0.2394, 0.9312], ["Ga", 0.5173, 0.5635, 0.4038], ["Sc", 0.179, 0.3581, 0.6871], ["O", 0.2559, 0.5663, 0.4452], ["O", 0.6347, 0.5701, 0.7764], ["Sc", 0.6418, 0.4597, 0.617], ["O", 0.1302, 0.8572, 0.8474], ["O", 0.0604, 0.0838, 0.6123], ["Sc", 0.8209, 0.6194, 0.4464], ["O", 0.8357, 0.51, 0.9503], ["Sc", 0.9294, 0.8449, 0.8849], ["O", 0.3917, 0.0044, 0.2555], ["Sc", 0.4859, 0.2852, 0.0434], ["O", 0.8472, 0.9664, 0.0], ["Sc", 0.5799, 0.0475, 0.2256], ["Sc", 0.5573, 0.8407, 0.4307], ["O", 0.371, 0.8577, 0.4389], ["O", 0.8087, 0.4547, 0.664], ["O", 0.3529, 0.8236, 0.0628], ["O", 0.9845, 0.6619, 0.8376], ["Sc", 0.3554, 0.0088, 0.0728], ["Sc", 0.1676, 0.0252, 0.7568], ["O", 0.6706, 0.525, 0.4483], ["O", 0.6515, 0.8812, 0.2457], ["O", 0.0187, 0.5749, 0.1465], ["O", 0.3119, 0.2081, 0.0704], ["Sc", 0.767, 0.8403, 0.6378], ["Sc", 0.6483, 0.1335, 0.5626], ["O", 0.1232, 0.3117, 0.5104], ["O", 0.2048, 0.0275, 0.4078], ["O", 0.1373, 0.7711, 0.5652], ["O", 0.4795, 0.114, 0.6232], ["O", 0.5795, 0.8309, 0.6179], ["O", 0.1635, 0.774, 0.283], ["O", 0.7524, 0.0969, 0.2672], ["Sc", 0.1787, 0.7993, 0.0199], ["Sc", 0.3809, 0.0547, 0.462], ["O", 0.258, 0.1937, 0.7239], ["O", 0.8513, 0.3613, 0.1892], ["Sc", 0.9883, 0.4582, 0.279], ["Sc", 0.791, 0.9475, 0.3591], ["Sc", 0.5171, 0.7076, 0.7245], ["O", 0.1791, 0.9608, 0.1264], ["O", 0.0069, 0.8083, 0.0605], ["O", 0.5425, 0.0146, 0.0451], ["O", 0.4869, 0.5837, 0.574], ["O", 0.4675, 0.2058, 0.8703], ["O", 0.9387, 0.9047, 0.279], ["Ga", 0.9024, 0.0678, 0.6364], ["Sc", 0.132, 0.6982, 0.7433], ["Sc", 0.7958, 0.2595, 0.329], ["Sc", 0.4595, 0.0137, 0.7839], ["O", 0.9096, 0.9355, 0.7312], ["O", 0.5651, 0.0242, 0.4238], ["O", 0.2818, 0.3752, 0.8588], ["Sc", 0.141, 0.2504, 0.1333], ["O", 0.8871, 0.4209, 0.4226], ["O", 0.0392, 0.1449, 0.2249], ["O", 0.53, 0.6939, 0.3142], ["O", 0.8463, 0.683, 0.62], ["O", 0.1799, 0.5384, 0.6923], ["Sc", 0.914, 0.3336, 0.5837], ["Ga", 0.6588, 0.7209, 0.2146], ["Ga", 0.1457, 0.6832, 0.4198], ["Sc", 0.0244, 0.538, 0.9768], ["O", 0.7397, 0.7941, 0.4487], ["O", 0.3696, 0.2254, 0.4104], ["O", 0.5994, 0.3068, 0.6926], ["O", 0.053, 0.3624, 0.0137], ["O", 0.3341, 0.7159, 0.687], ["O", 0.7617, 0.7871, 0.8331], ["Ga", 0.3217, 0.5148, 0.9381], ["Ga", 0.3213, 0.5624, 0.6048], ["O", 0.4467, 0.4559, 0.0368], ["O", 0.3443, 0.3957, 0.5996], ["Ga", 0.2801, 0.2038, 0.8982], ["Sc", 0.0782, 0.1506, 0.432], ["Sc", 0.985, 0.992, 0.1344], ["Sc", 0.8201, 0.6019, 0.7788], ["O", 0.1963, 0.6192, 0.9548], ["Sc", 0.5954, 0.5286, 0.9535], ["O", 0.7785, 0.0027, 0.5406], ["O", 0.5494, 0.2306, 0.2044]]}, "run_times": ["r²SCAN and HSE06 on the channel's crystal in our DFT code (8 atoms): 26 s on 16 vCPUs (Intel Xeon).", "melt and quench of the insulator on the channel with PET-MAD, 10 runs (229 atoms): 503 to 1,464 s each on 16 vCPUs (AMD EPYC, Intel Xeon).", "r²SCAN relaxation of the stack in our DFT code, 10 runs (229 atoms): 102 to 337 s each on 16 vCPUs (AMD EPYC, Intel Xeon).", "melt, quench and vibrations of the glass with PET-MAD, on its energy's gradient, 6 runs (110 atoms): 4,168 to 4,472 s each on 4 vCPUs (AMD EPYC).", "r²SCAN relaxation of the glass in our DFT code, 6 runs (110 atoms): 102 to 1,292 s each on 16 vCPUs (AMD EPYC, Intel Xeon).", "levels of the glass in our DFT code, once with HSE06 and twice with dielectric-dependent PBE0, 6 runs (110 atoms): 238 to 646 s each on 16 vCPUs (AMD EPYC, Intel Xeon)."]}